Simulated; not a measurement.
{"formula": "MgThUO6", "space_group": "P-31c", "property": "band gap", "method": {"name": "HSE06, without phonons or spin–orbit coupling, but for the values that name the coupling", "program": "dft", "known_error": "In our three tests on gaps that end in an empty f level, HSE06 without spin–orbit coupling lay 0 to 1.1 eV above the measured optical gap."}, "notes": ["The change that spin–orbit coupling makes to the gap is from HSE06 made self-consistent with it."], "structure": {"cell": {"a": 5.415, "c": 10.052}, "sites": [["Mg", "2c", "1/3", "2/3", 0.25], ["Th", "2b", 0, 0, 0], ["U", "2d", "2/3", "1/3", 0.25], ["O", "12i", 0.0029, 0.351, 0.6379]], "relaxed_in": "r²SCAN", "starting_structure": "a calculated one from the Alexandria database"}, "values": {"band_gap_eV": 3.74, "gap_type": "direct", "valence_top_at": "Γ", "conduction_bottom_at": "Γ", "least_direct_gap_eV": 3.74, "band_gap_with_spin_orbit_eV": 3.51, "least_direct_gap_with_spin_orbit_eV": 3.51}, "ground_state": {"method": "r²SCAN", "program": "dft", "energy_above_hull_meV_per_atom": 77, "band_gap_eV": 2.14, "band_gap_with_spin_orbit_eV": 1.92, "magnetic_order": "none"}, "notes_on_the_results": {"notes": ["The conduction bands are as low at L, to within 0.01 eV."]}, "run_times": {"this_property": ["HSE06 single point with band energies, 2 runs (18 atoms): 33 s (18 k-points, bands at 1 k-point) and 1.7 min (48 k-points, bands at 2 k-points) on 16 vCPUs (Intel Xeon).", "HSE06+SOC single point with band energies (18 atoms, 18 k-points, bands at 1 k-point): 3.8 min on 16 vCPUs (Intel Xeon).", "Together these used 95 vCPU-minutes."]}}